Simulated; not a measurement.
{"formula": "Sn3GeO8", "space_group": "Immm", "property": "point defect", "of": {"defect": "Cl on O's site", "site": ["O", "4h", 0, 0.2028, 0.5]}, "method": {"name": "r²SCAN supercell at one k-point, searched from several starting structures in PBEsol, relaxed in VASP, given its energies by single points in our DFT code, corrected for its size, and set against HSE06's band edges, with VASP's changes of energy in a larger supercell of 252 atoms", "program": "VASP 6.6.1 for the supercells' structures, with our DFT code for their energies, our DFT code for the band edges and the permittivity, and pydefect 0.10.1 for the correction", "known_error": "Twenty donors' levels were 0.15 eV from measured ones on average, but the seven deeper than 0.1 eV were 0.4 off and the worst 1.4; formation energies were 0.5 eV off for Schottky and Frenkel pairs, nearly all in halides, and a like calculation of neutral oxygen vacancies was 0.8 eV off; those tests had no larger supercell. All those tests but the oxygen vacancies' had VASP's energies for the supercells, and not our DFT code's. The cells weren't relaxed again in our DFT code, which would usually change the energies only slightly."}, "notes": ["Only the nearest neighbours are listed, so longer bonds may be left out. An element's sites are numbered in the order in which the structure lists them. HSE06 often makes so wide a gap too narrow, by a few tenths of an eV or, in the widest, by over 2 eV, so levels may lie further from one edge or both than is given, and one just inside the true gap may be missed. The edges' error also passes into the formation energies of charged states, and of those with a shallow or localised carrier.", "The remaining notes are on the crystal's structure and ground state.", "The gap of an oxide of Zn, Cd, In or tetravalent Sn in r²SCAN is often half the real one."], "caution": "Some of these results are doubtful; see the notes after them.", "structure": {"cell": {"a": 6.239, "b": 6.609, "c": 6.627}, "sites": [["Sn", "2a", 0, 0, 0], ["Sn", "4f", 0.2494, 0.5, 0], ["Ge", "2b", 0, 0.5, 0.5], ["O", "4g", 0, 0.3028, 0], ["O", "4h", 0, 0.2028, 0.5], ["O", "8m", 0.2675, 0, 0.1874]], "relaxed_in": "r²SCAN", "starting_structure": "an ordered model of a disordered alloy, made by putting other elements into a structure from the Materials Project or the Crystallography Open Database and relaxing it with the learned potential PET-OMat"}, "values": {"host_band_gap_eV": 2.88, "stable_charges": [1, 0], "further_charges_may_be_stable": true, "transition_levels": [{"charges": "+1/0", "above_valence_band_eV": 2.85, "below_conduction_band_eV": 0.02, "kind": "shallow donor"}], "formation_energy_with_fermi_level_at_valence_band_top_eV": {"+1": -0.36, "0": 2.49}, "formation_energy_with_fermi_level_in_mid_gap_eV": 1.08, "growth_for_these_energies": {"favours_the_defect": "most", "chemical_potentials_from_elements_at_0_K_eV": {"Cl": -1.2, "O": -2.29}, "in_equilibrium_with": ["the phases into which the crystal would decompose, in its place", "solid GeO₂ from the Materials Project", "solid SnCl₂ from the Materials Project"]}}, "ground_state": {"method": "r²SCAN", "program": "our DFT code", "energy_above_hull_meV_per_atom": 35, "magnetic_order": "none"}, "notes_on_the_results": {"notes": ["Charges from +1 to −1 were calculated, in a supercell of 96 atoms whose images lie 11.2 Å apart. There, at one mean-value k-point, away from Γ, VASP relaxed 25 defect structures with PBEsol, and then, with r²SCAN, the best at each charge that the defect held. A relaxation stops, often at its first step in the second functional, once it is predicted to gain under 4 meV more in the first or 8 meV in the second, and that gain is counted. One that runs out of steps may have up to 50 meV left. The size correction (after Kumagai and Oba) uses a static permittivity of 10.2 to 13.8 by axis. Each of three sites of O had its own search through the charges. The numbers here are for the site O2, on which the defect costs least in r²SCAN, to within 0.05 eV, at a charge of +1.", "Aligned by the mean electrostatic potential, HSE06's valence-band top lies 0.90 eV below r²SCAN's, and its conduction-band bottom 0.19 eV above r²SCAN's, whose gap is 1.78 eV with the supercell's settings. These values leave out spin–orbit coupling, which hardly changes the ground state's gap. Unless it is said below, a deep level stays put while those edges move, so its depth changes by that edge's shift.", "The formation energies and levels are from single points in our DFT code with r²SCAN, at the same k-point, on the structures that VASP relaxed: the perfect cell's and the defect's at a charge of +1. The elements' energies are our DFT code's too, as the chemical potentials are. The structures, the spins, the orbitals that decide which states count, the band masses and the changes in the larger supercell are VASP's. So are r²SCAN's own gap and band edges above. Any other structure's energy is VASP's, plus the two codes' difference at the nearest of those charges.", "With r²SCAN, VASP also relaxed the states that are stable or nearly so in a larger supercell, of 252 atoms whose images lie 14.6 Å apart, and corrected them likewise. That changed their energies by −0.11 eV at +1. The results include those changes, while the structures and any other state's energy are the first cell's. Counting from the valence-band top, the first cell alone gave (+1/0) shallow, about 0.02 eV from the conduction-band bottom by a hydrogen-like model. A still larger cell might move the formation energy by up to as much again, either way.", "The level (+1/0) is shallow: no deeper state of its electron was found by a search that began in PBEsol, and a hydrogen-like model with a calculated band mass of 0.23 free-electron masses binds it by roughly 0.02 eV.", "At a charge of +1, it has 1 Ge at 2.30 Å, 2 Sn at 2.35 Å and 5 O at 2.80 Å, where O had 1 Ge at 1.96 Å, 2 Sn at 2.06 Å and 5 O at 2.68 to 2.74 Å.", "These energies put the crystal 35 meV per atom above its competing phases of other formulas, so it is taken as level with them, which narrows the chemical potentials' range or fixes them.", "At a charge of −1 the extra electrons spread widely from each of the search's usual starting structures that settled in PBEsol, whose conduction band lies too low. So four distorted starting structures were relaxed again at a k-point where that band lies 0.89 eV higher. None gave a settled structure with those electrons localised in the gap. A DX centre isn't ruled out.", "The levels on the other sites are only for information, and are from r²SCAN's energies in the first supercell, counted from HSE06's valence-band top. On O3 it costs 0.15 eV more in mid-gap, and has (+1/0) shallow, about 0.02 eV from the conduction-band bottom by a hydrogen-like model. On O1 it costs 1.08 eV more in mid-gap, and has (+1/0) shallow, about 0.02 eV from the conduction-band bottom by a hydrogen-like model.", "Cl₂ and O₂ are taken as no richer than at 1000 K and 1 bar, and all else is at 0 K. With the Fermi level less than 0.36 eV above the valence-band top its energy is below zero, so it would form until it had pushed the Fermi level back."]}, "run_times": {"this_property": ["Our DFT code, r²SCAN single point, 3 runs: from 4 s (12 atoms, 4×4×4 k-mesh) to 26 s (96 atoms, 1 k-point) on 4 vCPUs, summing to 55 s.", "Our DFT code, HSE06 single point (12 atoms, 4×4×4 k-mesh): 16 s on 16 vCPUs (AMD EPYC).", "Our DFT code, r²SCAN single point with band energies (12 atoms, 5×5×5 k-mesh, bands at 4 k-points): 7 s on 4 vCPUs (AMD EPYC).", "Our DFT code, r²SCAN DFPT Γ-point phonons, permittivity and Born charges with their ground state (12 atoms, 108 k-points, further k-points of its own for the field's response): 29 s on 16 vCPUs (AMD EPYC).", "pydefect, finite-size charge corrections, 25 runs: 2 to 3 s each on 4 vCPUs, summing to 51 s.", "Its runs, timed or not, include those on the perfect crystal, and any on an element, but not those behind its hull of competing phases."]}}